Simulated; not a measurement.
{"formula": "TlSb5S8", "space_group": "Pc", "property": "Mössbauer parameters", "of": {"nucleus": "121Sb"}, "method": {"name": "r²SCAN+rVV10", "program": "dft", "known_error": "In our tests its isomer shifts missed 16 measured ones by 0.5 mm/s on average, and its quadrupole couplings missed 83 measured ones of various elements, three of them Sb's, by 10% in the median."}, "notes": ["The parameters are for atoms at rest. Velocities are for the γ ray of 37.13 keV. The coupling is eQVzz, for the ground level's tabulated quadrupole moment Q of −543 mb (Stone, IAEA, INDC(NDS)-0833, 2021). A site's number counts its element's sites in the structure's order.", "The isomer shift is against InSb, from the density at the nucleus by a straight line that is fitted to the measured shifts of 16 sites. In our tests that line put InSb itself at +0.47 mm/s, and not at zero. How well it ranks similar crystals hasn't been tested.", "Spin–orbit coupling is left out, which can move the gradients at and beside Tl and Sb. In our tests it moved some heavy elements' by next to nothing, and Bi's in Bi₂Se₃ by over half.", "The remaining notes are on the crystal's structure and ground state.", "The gap in r²SCAN+rVV10 is typically 20 to 30% too narrow, by our tests."], "values": {"sites": {"Sb1": {"isomer_shift_mm_per_s": -4.89, "quadrupole_coupling_mm_per_s": 9.61, "Vzz_1e21_V_per_m2": -21.9, "asymmetry": 0.09, "Vzz_axis": "at 47° to its shortest bond (to S)"}, "Sb2": {"isomer_shift_mm_per_s": -5.38, "quadrupole_coupling_mm_per_s": 11.15, "Vzz_1e21_V_per_m2": -25.4, "asymmetry": 0.5, "Vzz_axis": "at 27° to its shortest bond (to S)"}, "Sb3": {"isomer_shift_mm_per_s": -5.96, "quadrupole_coupling_mm_per_s": 9.21, "Vzz_1e21_V_per_m2": -21.0, "asymmetry": 0.35, "Vzz_axis": "towards a neighbouring S"}, "Sb4": {"isomer_shift_mm_per_s": -4.39, "quadrupole_coupling_mm_per_s": 11.13, "Vzz_1e21_V_per_m2": -25.4, "asymmetry": 0.25, "Vzz_axis": "at 44° to its shortest bond (to S)"}, "Sb5": {"isomer_shift_mm_per_s": -4.42, "quadrupole_coupling_mm_per_s": 11.2, "Vzz_1e21_V_per_m2": -25.5, "asymmetry": 0.23, "Vzz_axis": "at 43° to its shortest bond (to S)"}, "Sb6": {"isomer_shift_mm_per_s": -5.0, "quadrupole_coupling_mm_per_s": 9.19, "Vzz_1e21_V_per_m2": -21.0, "asymmetry": 0.25, "Vzz_axis": "at 43° to its shortest bond (to S)"}, "Sb7": {"isomer_shift_mm_per_s": -5.98, "quadrupole_coupling_mm_per_s": 9.26, "Vzz_1e21_V_per_m2": -21.1, "asymmetry": 0.36, "Vzz_axis": "at 30° to its shortest bond (to S)"}, "Sb8": {"isomer_shift_mm_per_s": -4.91, "quadrupole_coupling_mm_per_s": 10.88, "Vzz_1e21_V_per_m2": -24.8, "asymmetry": 0.33, "Vzz_axis": "at 39° to its shortest bond (to S)"}, "Sb9": {"isomer_shift_mm_per_s": -5.45, "quadrupole_coupling_mm_per_s": 7.75, "Vzz_1e21_V_per_m2": -17.7, "asymmetry": 0.3, "Vzz_axis": "at 44° to its shortest bond (to S)"}, "Sb10": {"isomer_shift_mm_per_s": -5.51, "quadrupole_coupling_mm_per_s": 9.8, "Vzz_1e21_V_per_m2": -22.4, "asymmetry": 0.32, "Vzz_axis": "at 39° to its shortest bond (to S)"}}, "mean_isomer_shift_mm_per_s": -5.19}, "structure": {"cell": {"a": 8.149, "b": 19.4, "c": 12.056, "beta": 131.02}, "sites": [["Tl", "2a", 0, 0.0531, 0], ["Tl", "2a", 0.0728, 0.4443, 0.2708], ["Sb", "2a", 0.0457, 0.1288, 0.7315], ["Sb", "2a", 0.2502, 0.2629, 0.2508], ["Sb", "2a", 0.2727, 0.2273, 0.5576], ["Sb", "2a", 0.4415, 0.3708, 0.0555], ["Sb", "2a", 0.478, 0.0445, 0.4639], ["Sb", "2a", 0.4976, 0.4563, 0.7179], ["Sb", "2a", 0.6686, 0.1509, 0.2942], ["Sb", "2a", 0.6708, 0.2135, 0.998], ["Sb", "2a", 0.867, 0.2878, 0.8101], ["Sb", "2a", 0.9052, 0.3518, 0.5303], ["S", "2a", 0.0287, 0.1596, 0.211], ["S", "2a", 0.0552, 0.4016, 0.8526], ["S", "2a", 0.0706, 0.1104, 0.5408], ["S", "2a", 0.0919, 0.4608, 0.5533], ["S", "2a", 0.2408, 0.2778, 0.7293], ["S", "2a", 0.2922, 0.2262, 0.079], ["S", "2a", 0.4089, 0.0833, 0.9522], ["S", "2a", 0.4684, 0.4032, 0.2624], ["S", "2a", 0.5088, 0.0347, 0.2765], ["S", "2a", 0.5067, 0.3422, 0.6004], ["S", "2a", 0.547, 0.4936, 0.0523], ["S", "2a", 0.6188, 0.1968, 0.461], ["S", "2a", 0.6456, 0.1659, 0.8009], ["S", "2a", 0.8491, 0.323, 1.0017], ["S", "2a", 0.8614, 0.0151, 0.6803], ["S", "2a", 0.9048, 0.2928, 0.3499]], "relaxed_in": "r²SCAN+rVV10", "starting_structure": "a measured one from the Crystallography Open Database"}, "ground_state": {"method": "r²SCAN+rVV10", "program": "dft", "energy_above_hull_meV_per_atom": 0, "magnetic_order": "none"}, "notes_on_the_results": {"notes": ["By Löwdin's projections, Sb2's valence shell holds 1.82 s and 2.40 p electrons, of which the p orbital along the axis of Vzz holds 0.92 electrons, and the two across it 0.74 each on average; Sb4's valence shell holds 1.80 s and 2.46 p electrons, of which the p orbital along the axis of Vzz holds 0.99 electrons, and the two across it 0.74 each on average; Sb5's valence shell holds 1.81 s and 2.43 p electrons, of which the p orbital along the axis of Vzz holds 0.98 electrons, and the two across it 0.73 each on average. These counts move charge from anions to cations, so they compare only between sites with like neighbours, and to about 0.03 electron. In our tests such counts followed large changes of a gradient, but not always those of about 10%. In a few test crystals an s electron was worth about −19 mm/s of shift, and a p electron +1."]}, "run_times": {"this_property": ["r²SCAN+rVV10 single point with electric field gradients (56 atoms, 36 k-points): 2.1 min on 16 vCPUs (Intel Xeon).", "r²SCAN+rVV10 single point (56 atoms, 36 k-points): 4.8 min on 16 vCPUs (Intel Xeon).", "Together these used 1.8 vCPU-hours."]}}